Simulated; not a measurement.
{"formula": "PbO", "space_group": "P4/nmm", "property": "core-level shift in X-ray photoemission", "of": {"line": "Pb 4f", "reference": "lead, in space group 225"}, "method": {"name": "r²SCAN without spin–orbit coupling, with a core electron taken out of one atom in a supercell of 32 atoms, and the valence electrons relaxed (ΔSCF). Our own script subtracts the reference crystal's result", "program": "VASP 6.6.1, with our DFT code and pydefect 0.10.1 for a charged supercell's images", "known_error": "In our tests on 16 lines of oxides with a gap, 11 shifts were 0.4 to 1.5 eV above the measured ones, by 1.1 on average, and the others, which were Ti's and those of the narrow-gap Bi₂O₂Se, were up to 0.8 below them."}, "notes": ["The hole leaves the supercell charged. The screening part includes a correction of +0.40 eV for its periodic images, with the electrons' permittivity of 5.7 to 6.2 that our DFT code gives in r²SCAN.", "Counted from the valence band's top, as the known error's measurements of such crystals are too, a shift tells as much of that top as of the atom's charge. Counted from the Fermi level, as most spectra are, the line would lie higher by up to that top's real distance from the conduction band. The top is r²SCAN's, whose error differs between kinds of state, so a small shift between two crystals with unlike tops may be the functional's.", "A positive shift is a higher binding energy than the reference's. The initial-state part is from the level's depth in the ground state, and the screening part is positive where the hole is screened less well than in the reference. Satellites, vibrations and surfaces are left out.", "The level's depth is from the crystal's own cell, and the screening part from two runs of the supercell with the same settings, with the hole and without. There the hole's atom is a species of its own, and the others may have softer PAW files.", "The reference was calculated at its measured structure.", "The remaining notes are on the crystal's structure and ground state.", "The gap in r²SCAN+rVV10 is typically 20 to 30% too narrow, by our tests."], "structure": {"origin_choice": 2, "cell": {"a": 3.979, "c": 5.012}, "sites": [["Pb", "2c", 0.25, 0.25, 0.2363], ["O", "2a", 0.75, 0.25, 0]], "relaxed_in": "r²SCAN+rVV10", "starting_structure": "a measured one from the Crystallography Open Database"}, "values": {"binding_energy_from_the_valence_band_top_eV": 136.82, "binding_energy_shift_eV": -0.08, "initial_state_part_eV": -1.4, "screening_part_eV": 1.32, "counted_from": "the valence band's top", "reference_counted_from": "the Fermi level"}, "ground_state": {"method": "r²SCAN+rVV10", "program": "our DFT code", "energy_above_hull_meV_per_atom": 0, "magnetic_order": "none"}, "run_times": {"this_property": ["Our DFT code, r²SCAN DFPT permittivity and Born charges with their ground state (4 atoms, 200 k-points, further k-points of its own for the field's response): 37 s on 4 vCPUs (Intel Xeon).", "pydefect, image-charge correction: 1 s on 4 vCPUs (Intel Xeon).", "Its runs, timed or not, include those on its reference."]}}